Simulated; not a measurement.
{"formula": "Fe2Co", "space_group": "P-3m1", "property": "Bader charges", "method": {"name": "r²SCAN, with Bader's analysis of the density", "program": "our DFT code", "known_error": "In our tests on over 100 crystals, our DFT code's and VASP's mean charges of an element differed by 0.01 e in the median, and by about 0.3 e at most, in perchlorates, where our DFT code's match a calculation with all the electrons."}, "notes": ["Sites are numbered by element in the order of the structure's list, and are given only where an element's atoms differ by 0.05 e or more.", "A Bader charge is not an oxidation state: in a salt it's usually smaller, and in an alloy it also counts how the atoms share the space.", "Our own script averages the atoms' charges, and gives any maximum of the density on a bond between two like atoms of a non-metal or metalloid to those atoms.", "Electrons between the atoms, as in an electride, count as an atom's unless the density has a maximum there.", "The remaining notes are on the crystal's structure and ground state.", "r²SCAN puts the magnetic metals Cr, Fe and Co too low in energy beside many of their compounds, so one that has been made can seem unstable, most of all where that element is among its competing phases.", "r²SCAN can give a metal moments that are too large, or that the real one lacks, and can choose the wrong order."], "structure": {"cell": {"a": 4.01, "c": 4.918}, "sites": [["Fe", "1a", 0, 0, 0], ["Fe", "1b", 0, 0, 0.5], ["Fe", "2d", "1/3", "2/3", 0.1673], ["Co", "2d", "1/3", "2/3", 0.667]], "relaxed_in": "r²SCAN", "starting_structure": "a calculated one from the Alexandria database"}, "values": {"mean_charges_e": {"Fe": 0.13, "Co": -0.26}, "charges_of_unlike_sites_e": {"Fe1": -0.03, "Fe2": 0.19, "Fe3": 0.18}, "mean_basin_volumes_Å3": {"Fe": 11.2, "Co": 11.9}}, "ground_state": {"method": "r²SCAN", "program": "our DFT code", "energy_above_hull_meV_per_atom": 6, "magnetic_order": "ferromagnetic"}, "run_times": {"this_property": ["Our DFT code, r²SCAN single point with Bader charges (6 atoms, 1,152 k-points, spin-polarised): 69 s on 4 vCPUs (AMD EPYC)."]}}